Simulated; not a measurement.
{"material": "amorphous Zn₅₆Si₂₄In₁₂Ga₈ oxide", "family": "amorphous oxide semiconductors", "design": {"base": "Zn", "second": "In", "second_percent": 12, "third": "Si", "third_percent": 24, "fourth": "Ga", "fourth_percent": 8}, "nominal_atomic_percent": {"Ga": 3.42, "In": 5.13, "O": 57.26, "Si": 10.26, "Zn": 23.93}, "method": "The learned potential PET-MAD-S 1.6 cooled 6 melts of about 99 atoms (starting temperature 3300 to 4000 K) at 73 to 88 K/ps, with its pressure corrected to DFT's, to 45% of their starting temperature, and then to 300 K in a few ps. r²SCAN+rVV10 then relaxed each glass's atoms and volume at 0 K. Springs kept the hot anions from pairing. So fast a quench leaves more disorder than a real glass has, and the composition may really crystallise or unmix. VASP then calculated the cells in r²SCAN+rVV10 at one k-point, without spin. A cell counts as relaxed if no force is over 0.15 eV/Å. A learned potential proposes how the ions follow a strain or a field, and directions in which it slides are pinned. That can leave one cell's modulus a fifth too high. The moduli are Voigt's averages, an upper bound. Neighbours are counted within 1.32 times the cation's usual distance to its three nearest anions, and their means are over the cations. The mean bond length averages each kind of bond's median. The formation energy is from the elements' crystals and molecules, whose runs had their own cutoff and k-meshes, with no correction. The electrons' responses are plain r²SCAN's. ε∞ is from our DFT code, by perturbation theory on a 3×3×3 mesh, with the cells as VASP had relaxed them. The ions' part of κ is VASP's, with Born charges from a finite field at one k-point. The spectrum is VASP's, of independent electrons on a 3×3×3 mesh, with the empty bands raised by HSE06's shift. Tauc's line is fitted where α is 30,000 to 200,000 per cm, and no gap is given where it ends well below the cells' lowest transitions. The index is at 633 nm, from our DFT code's ε∞, with that spectrum's dispersion.", "check_against_measurements": {"summary": "Against measurements on dense films and bulk glasses of oxides and oxynitrides, this method's mean error, and its root-mean-square error in a change, were: density 1% low and 5% (45 cases); Young's modulus 18% low and 21% (29 cases); index 1% high and 3% (34 cases); dielectric constant κ 3% low and 37% (76 cases); Tauc gap 13% low and 23% (31 cases, and 1 with no value). Over amorphous materials of all sorts, they were 1% high and 2% for 50 bond lengths, and 1% high and 13% for 53 coordination numbers. No formation energy or thermal conductivity was compared. Those cases had ε∞ from VASP's finite field at one k-point, so the index and κ with our DFT code's ε∞ haven't been compared with measurements.", "properties": {"density": {"bar": "met", "least_change_taken_as_resolved": "12%"}, "Young's modulus": {"bar": "missed, with an error in a change of 21% (23% among films), against a bar of 11% and 64% for predicting no change", "least_change_taken_as_resolved": "26%"}, "refractive index": {"bar": "missed, with an error in a change of 4.1% among films, against a bar of 3.5% and 19% for predicting no change", "least_change_taken_as_resolved": "7%"}, "dielectric constant κ": {"bar": "missed, with an error in a change of 37% (45% among films), against a bar of 15% and 90% for predicting no change", "least_change_taken_as_resolved": "57%"}, "mean bond length": {"bar": "missed, with an error in a change of 2.7% among films, against a bar of 2% and 22% for predicting no change", "least_change_taken_as_resolved": "4%"}, "mean coordination number": {"bar": "missed, with an error in a change of 13% (15% among films), against a bar of 10% and 69% for predicting no change", "least_change_taken_as_resolved": "17%"}}}, "density_g_per_cm3": {"mean": 4.795, "standard_error": 0.03, "cells": 6}, "youngs_modulus_gpa": {"mean": 89.213, "standard_error": 4.705, "cells": 6}, "refractive_index": {"mean": 1.871, "standard_error": 0.01, "cells": 4}, "static_dielectric_constant": {"mean": 10.88, "standard_error": 0.619, "cells": 4}, "mean_coordination": {"mean": 4.3, "standard_error": 0.011, "cells": 6}, "mean_bond_length_angstrom": {"mean": 1.921, "standard_error": 0.003, "cells": 6}, "formation_energy_ev_per_atom": {"mean": -2.06, "standard_error": 0.006, "cells": 6}, "reuss_lower_bound_on_youngs_modulus_gpa": 83.063, "neighbours": {"Ga": {"O": {"number": 4.4, "median_distance_angstrom": 1.886}}, "In": {"O": {"number": 5.433, "median_distance_angstrom": 2.146}}, "O": {"Ga": {"number": 0.26, "median_distance_angstrom": 1.886}, "In": {"number": 0.481, "median_distance_angstrom": 2.146}, "Si": {"number": 0.723, "median_distance_angstrom": 1.631}, "Zn": {"number": 1.746, "median_distance_angstrom": 1.984}}, "Si": {"O": {"number": 4.016, "median_distance_angstrom": 1.631}}, "Zn": {"O": {"number": 4.169, "median_distance_angstrom": 1.984}}}, "notes_on_the_results": {"remarks": ["HSE06's highest filled and lowest empty levels at Γ, which may be a defect's, lie 2.89, 3.13, 3.39, 3.40 eV apart in the cells. It puts the six levels on each side of the gap 1.29 eV further apart, on average, than r²SCAN does.", "No Tauc gap is given, since the fitted line ends below the cells' lowest transitions.", "The cells' own indices are 1.874, 1.884, 1.886, 1.841, and those cells' mean density is 4.798 g/cm³."]}, "run_times": ["r²SCAN response to a field in our DFT code, 4 runs (96 to 103 atoms): 22 to 30 s each on one H100."]}